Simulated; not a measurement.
{"formula": "YScZn", "space_group": "P6_3/mmc", "property": "orbital make-up of the electronic states", "method": {"name": "r²SCAN, with Löwdin's projections of the states", "program": "our DFT code", "known_error": "In our tests on 61 crystals, our DFT code and VASP agreed within 0.05 eV on a centre and 1 point on a share nine times in ten, but another choice of orbitals often changes a share by 10 to 60% of itself, and typically moves a centre by 0.1 eV, or by 0.3 for an early metal's d and 0.7 for a metal's p."}, "notes": ["Our DFT code projects the states on free atoms' orbitals, made orthogonal by Löwdin's method, and our own script averages over energy, so counts and shares are approximate.", "A shell's centre is the mean energy of the middle 80% of its filled states, over all its element's atoms, and its marks are the means around their 10% and 90% points. Its count includes its share of the bonds, so a formally empty shell has one too.", "In our tests against measurement (in arXiv:1505.05245 and arXiv:2007.11150), r²SCAN put the d states of Zn and Cd 1.6 to 3.2 eV too high.", "Energies are from the Fermi level, and states are counted down to −17 eV. A shell may have gaps between its marks, so its centre is a mean and needn't be a level. Weight in a distant band can pull a mark far out, and the centre too.", "Densities of states are of both spins, and are converged to about 5%, except beside narrow peaks and in dips. Those at the Fermi level are averaged over about 0.1 eV, so beside a steep edge they take in its tail.", "The rest of the states lies in shells that aren't named, such as most elements' outer s, or in no orbital, as between the atoms. Most metals' empty p shells aren't projected on, so their neighbours' counts and shares take in part of that weight.", "The d shells of Y and Sc are wide enough to take in part of the neighbours' states, so their weight in the filled states and at the Fermi level can be too high."], "values": {"filled_shells": {"Y 4d": {"electrons_per_atom": 2.7, "centre_eV": -1.35, "lower_mark_eV": -3.9, "upper_mark_eV": -0.4}, "Sc 3d": {"electrons_per_atom": 1.8, "centre_eV": -1.05, "lower_mark_eV": -3.3, "upper_mark_eV": -0.3}, "Zn 3d": {"electrons_per_atom": 9.9, "centre_eV": -6.95, "lower_mark_eV": -7.0, "upper_mark_eV": -6.9}}, "states_at_the_fermi_level_per_eV_per_atom": 0.24, "mean_states_per_eV_per_atom_in_ranges_from_the_fermi_level": {"−1.5 to 0 eV": 0.9, "−0.3 to 0 eV": 0.49, "0 to 0.3 eV": 0.47, "0 to 1.5 eV": 1.07}, "shares_at_the_fermi_level_percent": {"Sc 3d": 38, "Y 4d": 36, "Zn 3d": 1, "the rest": 25}, "states_at_the_fermi_level_per_eV_per_atom_of_its_element": {"Y 4d": 0.26, "Sc 3d": 0.28, "Zn 3d": 0.006}}, "structure": {"cell": {"a": 4.973, "c": 6.415}, "sites": [["Y", "2c", "1/3", "2/3", 0.25], ["Sc", "2a", 0, 0, 0], ["Zn", "2d", "1/3", "2/3", 0.75]], "relaxed_in": "r²SCAN", "starting_structure": "a calculated one from the Alexandria database"}, "ground_state": {"method": "r²SCAN", "program": "our DFT code", "energy_above_hull_meV_per_atom": 40, "magnetic_order": "none"}, "notes_on_the_results": {"notes": ["Within 1.5 eV of the Fermi level the density of states, per eV and atom and averaged over about 0.1 eV, is highest (2.51) at +0.55 eV. It stays above half of that from +0.38 to +0.72 eV. Within 1.5 eV of the Fermi level it is lowest (0.22) at +0.05 eV.", "The remaining notes are on the crystal's structure and ground state.", "Another structure of this formula, one from OQMD in space group Pnma, lies 36 meV per atom below the crystal."]}, "run_times": {"this_property": ["Our DFT code, r²SCAN single point with density of states (6 atoms, 384 k-points, 2,250-point k-mesh for the density of states): 42 s on 4 vCPUs (Intel Xeon)."]}}